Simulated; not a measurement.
{"formula": "CaCu2SnS4", "space_group": "I-42m", "property": "Raman spectrum", "method": {"name": "harmonic modes at Γ, from force constants, Born charges and Raman tensors by perturbation theory in r²SCAN, with Placzek's formula for a powder's areas at 532 nm and 300 K, off resonance", "program": "The DFT code, with our own scripts for the modes, their symmetries and their areas", "known_error": "In our tests on 40 insulators, half of 110 measured Raman lines were met within 1.4%, and nine in ten within 7%; the line of largest area was the one that is measured strongest in 8 of 10 crystals (whose spectra we took from memory), and no efficiency was set against a measured one."}, "notes": ["Strongest means of largest area. Widths aren't calculated, and a narrow line may stand taller.", "Only a few kinds of bond are examined in naming a mode's motion, so it may also stretch others.", "Copper's filled 3d levels lie too high in r²SCAN, which often makes the gap far too narrow, so the electrons' response may be several times too large.", "Stability away from Γ wasn't calculated.", "The values leave out spin–orbit coupling.", "The remaining notes are on the crystal's structure and ground state.", "r²SCAN puts Cu's and Ag's filled d levels too high, so such a compound's gap is typically 0.6 to 1.1 eV too narrow, and can close."], "caution": "Some of these results are doubtful; see the notes after them.", "values": {"lines_allowed_by_symmetry": 14, "strongest_line_cm-1": 328, "strongest_line_percent_of_area": 50, "strongest_line_efficiency_1e-9_per_cm_per_sr": 16000, "total_efficiency_1e-9_per_cm_per_sr": 32000, "lines": [{"frequency_cm-1": 64, "symmetry": "E", "area_percent_of_strongest": 2, "kinetic_energy_and_motion": "Cu 44%, S 25%, Ca 21%"}, {"frequency_cm-1": 64, "symmetry": "B1", "area_percent_of_strongest": "<1", "kinetic_energy_and_motion": "Cu 97%"}, {"frequency_cm-1": 90, "symmetry": "B2", "area_percent_of_strongest": "<1", "kinetic_energy_and_motion": "Ca 58%, S 20%, Sn 19%"}, {"frequency_cm-1": 90, "symmetry": "E", "area_percent_of_strongest": 9, "kinetic_energy_and_motion": "Cu 64%, Sn 18%"}, {"frequency_cm-1": 121, "symmetry": "B2", "area_percent_of_strongest": "<1", "kinetic_energy_and_motion": "Cu 66%, Sn 23%"}, {"frequency_cm-1": 154, "symmetry": "E", "area_percent_of_strongest": 9, "kinetic_energy_and_motion": "Cu 39%, Sn 23%, Ca 21%"}, {"frequency_cm-1": 220, "symmetry": "E", "area_percent_of_strongest": 42, "kinetic_energy_and_motion": "S 75%, Cu 21%; stretches Cu–S"}, {"frequency_cm-1": 243, "symmetry": "B1", "area_percent_of_strongest": 8, "kinetic_energy_and_motion": "S 97%; stretches Cu–S"}, {"frequency_cm-1": 247, "symmetry": "A1", "area_percent_of_strongest": 18, "kinetic_energy_and_motion": "S 100%"}, {"frequency_cm-1": 264, "symmetry": "B2", "area_percent_of_strongest": "<1", "kinetic_energy_and_motion": "S 57%, Ca 27%, Sn 15%"}, {"frequency_cm-1": 268, "symmetry": "E", "area_percent_of_strongest": 2, "kinetic_energy_and_motion": "S 56%, Ca 42%"}, {"frequency_cm-1": 328, "symmetry": "A1", "area_percent_of_strongest": 100, "kinetic_energy_and_motion": "S 100%; stretches Sn–S"}, {"frequency_cm-1": 348, "symmetry": "E", "area_percent_of_strongest": 7, "kinetic_energy_and_motion": "S 83%, Sn 16%; stretches Sn–S"}, {"frequency_cm-1": 356, "symmetry": "B2", "area_percent_of_strongest": 1, "kinetic_energy_and_motion": "S 82%; stretches Sn–S"}], "optical_modes_by_where_symmetry_allows_them": {"Raman": "2A1 + 2B1", "Raman and infrared": "4B2 + 6E", "neither Raman nor infrared": "A2"}, "mean_electronic_permittivity": 7.09}, "structure": {"cell": {"a": 5.885, "c": 10.251}, "sites": [["Ca", "2a", 0, 0, 0], ["Cu", "4d", 0, 0.5, 0.25], ["Sn", "2b", 0, 0, 0.5], ["S", "8i", 0.2279, 0.2279, 0.3539]], "relaxed_in": "r²SCAN", "starting_structure": "a calculated one from the Alexandria database"}, "ground_state": {"method": "r²SCAN", "program": "dft", "energy_above_hull_meV_per_atom": 93, "magnetic_order": "none"}, "notes_on_the_results": {"notes": ["In the vibration at 328 cm⁻¹, with the largest move of an atom taken as 0.1 Å, the first-order changes of length include +0.03 Å for Cu–S (2.34 Å long), −0.10 Å for Sn–S (2.42 Å long) and +0.04 Å for Ca–S (2.71 Å long).", "With a least direct gap of only 0.98 eV in r²SCAN, the Raman strengths are rough, and in our test a gap of 1.2 eV gave ZnO the wrong strongest line. They grow fast as a gap narrows, so any error in the gap shows in them, and a laser of 2.33 eV that is near the real gap, or above it, gives other strengths, by resonance.", "Polar modes are given at their transverse frequencies, with only the Raman area that is scattered within about 15 cm⁻¹ of those. Their longitudinal and oblique waves scatter at other frequencies, up to 365 cm⁻¹, and are left out of the lines, the total and the shares."]}, "run_times": {"this_property": ["r²SCAN DFPT Γ-point phonons, permittivity and Born charges with their ground state (8 atoms, 147 k-points, 7×7×7 k-mesh for the density and further k-points of its own for the field's response): 79 s on 16 vCPUs (Intel Xeon).", "r²SCAN DFPT Raman tensors and χ⁽²⁾ with their ground state (8 atoms, 4×4×4 k-mesh, 8×8×8 k-mesh for the density and further k-points of its own for the field's response): 78 s on 16 vCPUs (AMD EPYC).", "Together these used 42 vCPU-minutes."]}}